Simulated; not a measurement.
{"formula": "Ba2Pd3AuGe4", "space_group": "P-4m2", "property": "optical response and colour of a metal", "method": {"name": "r²SCAN", "program": "dft", "known_error": "In our tests on 21 metals, its reflectance near 633 nm missed the measured one by 4 percentage points in the median, but by 19 to 28 in copper, TiN and AuAl₂, and in an earlier test by 38 in VN."}, "notes": ["The spectrum is that of independent particles, without local fields or spin–orbit coupling. The free electrons' damping isn't calculated, but taken as 0.1 eV. The transitions between bands are smeared by 0.1 eV, and their lifetimes, which would smooth peaks and dips, are left out.", "A reflectance is a flat surface's at normal incidence, and the colour is that of its mirror reflection in daylight. They and ε are means over polarisations. The film is free-standing and has that mean ε, and the sunlight is AM1.5G. The sphere is far smaller than the wavelength, and a value for a range is a mean over photon energy.", "The lowest plasmon is taken as the first energy at which ε₁ rises through zero with an ε₂ under 2, or under 5 if that zero is sharp. The strongest peak of energy loss can lie far higher. Over 8 eV ε₁ often grazes zero, so the plasmon can be many eV wide, and another zero could have counted. Its energy hasn't been tested against measurement."], "values": {"unscreened_plasma_energy_of_free_electrons_eV": 4.34, "least_unscreened_plasma_energy_over_polarisations_eV": 2.52, "polarisation_of_plasmon_and_onset": "across c", "lowest_plasmon_eV": 12.17, "interband_onset_eV": null, "reflectance_percent": {"450 nm": 40, "550 nm": 59, "633 nm": 64, "650 nm": 65}, "permittivity_at_633_nm": {"ε1": -8.8, "ε2": 11}, "interband_ε2": {"0.5 eV": 65, "0.75 eV": 48, "1 eV": 32, "1.25 eV": 21, "1.5 eV": 22, "2 eV": 11, "3 eV": 5.4, "5 eV": 6.4}, "plasmonic_quality_−ε1/ε2_at_633_nm": 0.78, "colour_CIELAB": {"L*": 81, "a*": -4, "b*": 18, "C*": 18}, "sunlight_absorbed_by_an_opaque_piece_percent": 37, "daylight_through_a_10_nm_film_percent": 41, "width_of_hyperbolic_range_eV": 0.0, "absorption_of_a_small_sphere_in_water_um2_per_um3": {"400 to 700 nm": 32, "700 to 1350 nm": 5.3}, "mean_interband_ε2_from_800_to_2500_nm": 35}, "structure": {"cell": {"a": 4.546, "c": 10.395}, "sites": [["Ba", "2g", 0, 0.5, 0.2546], ["Pd", "1a", 0, 0, 0], ["Pd", "2g", 0, 0.5, 0.6198], ["Au", "1b", 0.5, 0.5, 0], ["Ge", "1c", 0.5, 0.5, 0.5], ["Ge", "1d", 0, 0, 0.5], ["Ge", "2g", 0, 0.5, 0.8756]], "relaxed_in": "r²SCAN", "starting_structure": "a calculated one from the Alexandria database"}, "ground_state": {"method": "r²SCAN", "program": "dft", "energy_above_hull_meV_per_atom": 46, "magnetic_order": "none"}, "notes_on_the_results": {"notes": ["The free electrons' plasma energy is 4.34 eV (5.0 across c and 2.5 along c). The plasmon is given for light polarised across c, where the crystal conducts best. That polarisation's ε₁ first rises through zero at 3.23 eV, but with an ε₂ of 6.0 that is too damped to count as a plasmon. The lowest zero that is sharp, or has little loss, is the plasmon at 12.17 eV.", "Up to 8 eV, the mean ε₂ of the transitions between bands has a local peak of 7.2 at 4.7 eV. For light polarised across c, the ε₂ of the transitions between bands is already over 1 at 0.3 eV, the lowest energy that is looked at, so no onset is given. A clear window, in which it stays under 1 just above the plasmon, is looked for only where the plasmon lies under 5 eV.", "At 633 nm, by axis, ε is −6.8 + 11i across c and −13 + 12i along c. Depending on the polarisation, it reflects 60% across c and 72% along c, a contrast of 12 points.", "Between 0.5 and 5 eV, a small sphere of it in water absorbs with its most prominent peak at 2.60 eV, where its cross-section for each volume is 51 μm² per μm³ and ε is −2.6 + 3.7i for the polarisation that absorbs most. By 5 eV that cross-section has risen further, to 62. The sphere's plasmon needs ε₁ near −3.5 and a small ε₂.", "From 2.83 eV to 3.23 eV, ε₁ is negative for one polarisation and positive for another, and that is the widest of several such stretches. But to count as hyperbolic it has to be larger in size than ε₂ in both, and no such range is 0.05 eV wide. Within that stretch it comes nearest at 2.94 eV, where ε is −1.5 + 6.3i across c and 0.97 + 3.9i along c."]}, "run_times": {"this_property": ["r²SCAN single point with independent-particle optics (10 atoms, 294 k-points, 147-point k-mesh for the optics, 165 bands, k·p interpolation between the k-points): 1.8 min on 4 vCPUs (Intel Xeon)."]}}